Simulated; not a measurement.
{"formula": "NaZnAs", "space_group": "P4/nmm", "property": "phonon spectrum", "method": {"name": "harmonic phonons by finite displacements in r²SCAN", "program": "The DFT code for the forces and phonopy 4.13 for the interpolation, with our own scripts for the force constants and sums", "known_error": "In our tests of r²SCAN on insulators without moments, the highest optical frequency at Γ, without any longitudinal shift, was typically 1.3% from the measured one (91 crystals) and the entropy at 298 K 1.2% (62), with nine in ten within about 6 and 4%, but one soft polar mode was 30% too low."}, "notes": ["The force constants are from frozen waves at 10 distinct wavevectors, on a superlattice that is at least 16 Å across.", "The LO–TO splitting is from Born charges and ε∞ found by perturbation theory with r²SCAN.", "The optical frequencies at Γ are without the shift of the longitudinal modes.", "The sums over the modes are given whether or not the crystal survives to each temperature, and leave out anharmonicity and thermal expansion.", "An instability between the calculated wavevectors could be missed, as could a weak one to a uniform strain.", "The Debye temperature is that of a Debye spectrum with the same mean frequency, and can lie far from the usual one, which rests on the sound waves.", "The dispersion's lines are in the reciprocal axes of the conventional cell, and run from Γ up to the wave that doubles the primitive cell. A point with * is interpolated, which is least sure for the lowest branches, and can make a real mode imaginary. At ζ = 0 the longitudinal modes have their shift for that direction."], "values": {"has_imaginary_modes": false, "highest_frequency_cm-1": 241, "optical_frequencies_at_gamma_cm-1": [79, 79, 121, 121, 128, 141, 141, 153, 153, 156, 168, 182, 182, 189, 229], "highest_longitudinal_frequency_at_gamma_cm-1": 237, "frequencies_at_zone_boundary_cm-1": {"Z": [37, 37, 68, 72, 72, 120, 120, 128, 137, 137, 153, 160, 160, 171, 180, 180, 207, 241], "R": [71, 71, 71, 71, 109, 109, 133, 133, 139, 139, 162, 162, 181, 181, 187, 187, 210, 210], "X": [72, 72, 83, 83, 120, 120, 135, 135, 141, 141, 154, 154, 160, 160, 193, 193, 209, 209], "M": [85, 85, 103, 103, 112, 112, 120, 120, 148, 148, 152, 152, 180, 180, 187, 187, 206, 206], "A": [88, 88, 101, 101, 103, 103, 114, 114, 149, 149, 172, 172, 180, 180, 185, 185, 201, 201]}, "dispersion_cm-1": {"(ζ, 0, 0)": {"ζ = 0": [0, 0, 0, 79, 79, 121, 121, 128, 141, 141, 153, 156, 168, 182, 182, 189, 212, 229], "ζ = 1/8*": [15, 22, 47, 79, 96, 117, 123, 128, 134, 140, 153, 162, 167, 181, 183, 190, 212, 224], "ζ = 1/4*": [35, 46, 80, 82, 112, 119, 127, 128, 129, 139, 152, 162, 167, 176, 186, 191, 212, 214], "ζ = 3/8*": [55, 68, 79, 89, 118, 121, 132, 134, 135, 137, 154, 154, 164, 169, 191, 193, 207, 211], "ζ = 1/2": [72, 72, 83, 83, 120, 120, 135, 135, 141, 141, 154, 154, 160, 160, 193, 193, 209, 209]}, "(ζ, ζ, 0)": {"ζ = 0": [0, 0, 0, 79, 79, 121, 121, 128, 141, 141, 153, 156, 168, 182, 182, 189, 212, 229], "ζ = 1/8*": [30, 39, 56, 93, 98, 115, 123, 124, 130, 143, 162, 162, 165, 182, 182, 190, 208, 219], "ζ = 1/4": [57, 66, 93, 107, 108, 112, 124, 133, 140, 146, 150, 158, 168, 181, 184, 188, 204, 207], "ζ = 3/8*": [78, 78, 104, 106, 106, 112, 120, 131, 141, 149, 149, 168, 176, 178, 179, 186, 206, 206], "ζ = 1/2": [85, 85, 103, 103, 112, 112, 120, 120, 148, 148, 152, 152, 180, 180, 187, 187, 206, 206]}, "(0, 0, ζ)": {"ζ = 0": [0, 0, 0, 79, 79, 121, 121, 128, 141, 141, 153, 153, 168, 182, 182, 189, 195, 237], "ζ = 1/8*": [14, 14, 24, 77, 77, 121, 121, 128, 138, 138, 156, 156, 168, 180, 182, 182, 201, 237], "ζ = 1/4*": [26, 26, 46, 75, 75, 121, 121, 128, 136, 136, 159, 159, 167, 170, 180, 180, 205, 239], "ζ = 3/8*": [34, 34, 62, 73, 73, 120, 120, 128, 137, 137, 157, 160, 160, 170, 180, 180, 207, 240], "ζ = 1/2": [37, 37, 68, 72, 72, 120, 120, 128, 137, 137, 153, 160, 160, 171, 180, 180, 207, 241]}}, "density_of_states": {"bin_width_cm-1": 20, "percent_of_modes": [0, 1, 3, 8, 9, 13, 16, 12, 16, 12, 9, 1, 0]}, "mean_frequency_cm-1": 140, "mean_frequency_by_element_cm-1": {"Na": 148, "Zn": 127, "As": 144}, "debye_temperature_of_the_mean_frequency_K": 268, "widest_gap_cm-1": 0, "zero_point_energy_meV_per_atom": 26.0, "vibrational_free_energy_meV_per_atom": {"50 K": 25, "100 K": 21, "200 K": -1, "298 K": -34, "600 K": -179, "1000 K": -431}, "vibrational_entropy_J_per_K_mol_atoms": {"50 K": 4.0, "100 K": 13.2, "200 K": 27.6, "298 K": 36.9, "600 K": 54.0, "1000 K": 66.6}, "isochoric_heat_capacity_J_per_K_mol_atoms": {"50 K": 8.6, "100 K": 17.8, "200 K": 22.8, "298 K": 23.9, "600 K": 24.7, "1000 K": 24.9}, "isochoric_specific_heat_at_298_K_J_per_g_K": 0.44, "mean_on_site_force_constant_N_per_m": {"Na": 31, "Zn": 72, "As": 103}, "rms_displacement_along_one_axis_at_298_K_Å": {"Na": 0.138, "Zn": 0.112, "As": 0.099}, "rms_displacement_along_one_axis_at_0_K_Å": {"Na": 0.073, "Zn": 0.049, "As": 0.044}, "rms_displacement_by_axis_at_298_K_Å": {"Na": {"c": 0.131, "perpendicular to c": 0.142}, "Zn": {"c": 0.117, "perpendicular to c": 0.11}, "As": {"c": 0.099, "perpendicular to c": 0.099}}}, "structure": {"origin_choice": 2, "cell": {"a": 4.141, "c": 7.053}, "sites": [["Na", "2c", 0.25, 0.25, 0.3512], ["Zn", "2a", 0.75, 0.25, 0], ["As", "2c", 0.25, 0.25, 0.7829]], "relaxed_in": "r²SCAN", "starting_structure": "a calculated one from the Materials Project"}, "ground_state": {"method": "r²SCAN", "program": "dft", "energy_above_hull_meV_per_atom": 0, "magnetic_order": "none"}, "notes_on_the_results": {"notes": ["The zone's boundary is listed only where a wave doubles the cell. The softest mode there has 51% of its kinetic energy on Zn and 43% on As, and moves the atoms mostly perpendicular to c. Zn moves furthest.", "The spectrum has no gap wider than 6 cm⁻¹.", "The remaining notes are on the crystal's structure and ground state.", "At its size, the gap in r²SCAN is typically 20 to 40% too narrow, by our tests, and can be under half the real one."]}, "run_times": {"this_property": ["r²SCAN single point (6 atoms, 512 k-points): 13 s on 4 vCPUs (AMD EPYC).", "r²SCAN single point, 36 runs: from 8 s (6 atoms, 512 k-points) to 69 s (24 atoms, 128 k-points) on 16 vCPUs, summing to 18 min.", "r²SCAN DFPT permittivity and Born charges with their ground state (6 atoms, 192 k-points, 1,792-point k-mesh for the density and further k-points of its own for the field's response): 2.3 min on 4 vCPUs (AMD EPYC).", "phonopy, phonon spectrum and thermal properties from given force constants (6 atoms): 1 s on 4 vCPUs (AMD EPYC).", "phonopy, phonon density of states from given force constants (6 atoms): 1 s on 4 vCPUs (AMD EPYC).", "phonopy, phonon dispersion from given force constants (6 atoms): 1 s on 4 vCPUs (AMD EPYC).", "Together these used 5.0 vCPU-hours."]}}